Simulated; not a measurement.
{"formula": "BaAu3Si", "space_group": "R3m", "property": "optical response and colour of a metal", "method": {"name": "r²SCAN", "program": "dft", "known_error": "In our tests on 21 metals, its reflectance near 633 nm missed the measured one by 4 percentage points in the median, but by 19 to 28 in copper, TiN and AuAl₂, and in an earlier test by 38 in VN."}, "notes": ["The spectrum is that of independent particles, without local fields or spin–orbit coupling. The free electrons' damping isn't calculated, but taken as 0.1 eV. The transitions between bands are smeared by 0.1 eV, and their lifetimes, which would smooth peaks and dips, are left out.", "A reflectance is a flat surface's at normal incidence, and the colour is that of its mirror reflection in daylight. They and ε are means over polarisations. The film is free-standing and has that mean ε, and the sunlight is AM1.5G. The sphere is far smaller than the wavelength, and a value for a range is a mean over photon energy. The dip is the lowest clear local minimum from 390 to 750 nm, and its place is only rough.", "r²SCAN puts the filled d bands of Au too high, so any transitions from them begin too low, in a true metal by some tenths of an eV.", "The lowest plasmon is taken as the first energy at which ε₁ rises through zero with an ε₂ under 2, or under 5 if that zero is sharp. The strongest peak of energy loss can lie far higher. Over 8 eV ε₁ often grazes zero, so the plasmon can be many eV wide, and another zero could have counted. Its energy hasn't been tested against measurement."], "values": {"unscreened_plasma_energy_of_free_electrons_eV": 4.73, "least_unscreened_plasma_energy_over_polarisations_eV": 4.63, "polarisation_of_plasmon_and_onset": "none, as they are those of the mean ε", "lowest_plasmon_eV": 11.07, "interband_onset_eV": null, "reflectance_percent": {"450 nm": 35, "550 nm": 42, "633 nm": 56, "650 nm": 58}, "permittivity_at_633_nm": {"ε1": -5.2, "ε2": 12}, "dip_in_reflectance": {"wavelength_nm": 510, "reflectance_percent": 34}, "interband_ε2": {"0.5 eV": 14, "0.75 eV": 13, "1 eV": 16, "1.25 eV": 20, "1.5 eV": 24, "2 eV": 11, "3 eV": 12, "5 eV": 6.0}, "plasmonic_quality_−ε1/ε2_at_633_nm": 0.45, "colour_CIELAB": {"L*": 72, "a*": 11, "b*": 9, "C*": 15}, "sunlight_absorbed_by_an_opaque_piece_percent": 46, "daylight_through_a_10_nm_film_percent": 44, "width_of_hyperbolic_range_eV": 0.0, "absorption_of_a_small_sphere_in_water_um2_per_um3": {"400 to 700 nm": 21, "700 to 1350 nm": 6.7}, "mean_interband_ε2_from_800_to_2500_nm": 18}, "structure": {"cell": {"a": 6.799, "c": 8.737}, "sites": [["Ba", "3a", 0, 0, 0], ["Au", "9b", 0.1405, 0.8595, 0.3588], ["Si", "3a", 0, 0, 0.5941]], "relaxed_in": "r²SCAN", "starting_structure": "a calculated one from the Alexandria database"}, "ground_state": {"method": "r²SCAN", "program": "dft", "energy_above_hull_meV_per_atom": 0, "magnetic_order": "none"}, "notes_on_the_results": {"notes": ["The free electrons' plasma energy is 4.73 eV (4.6 across c and 4.9 along c). The mean ε₁ first rises through zero at 1.09 eV, but with an ε₂ of 17 that is too damped to count as a plasmon. The lowest zero that is sharp, or has little loss, is the plasmon at 11.07 eV.", "Up to 8 eV, the mean ε₂ of the transitions between bands has local peaks of 31 at 1.4 eV and 13 at 3.4 eV. It is already over 1 at 0.3 eV, the lowest energy that is looked at, so no onset is given. A clear window, in which it stays under 1 just above the plasmon, is looked for only where the plasmon lies under 5 eV.", "At 633 nm, depending on the polarisation, it reflects 58% across c and 52% along c, a contrast of 7 points by the unrounded values.", "Between 0.5 and 5 eV, a small sphere of it in water absorbs with its most prominent peak at 4.00 eV, where its cross-section for each volume is 72 μm² per μm³ and ε is −1.8 + 4.3i for the polarisation that absorbs most. The sphere's plasmon needs ε₁ near −3.5 and a small ε₂.", "From 4.21 eV to 5.73 eV, ε₁ is negative for one polarisation and positive for another, and that is the widest of several such stretches. But to count as hyperbolic it has to be larger in size than ε₂ in both, and no such range is 0.05 eV wide. Within that stretch it comes nearest at 5.40 eV, where ε is −1.0 + 5.4i across c and 0.80 + 5.4i along c."]}, "run_times": {"this_property": ["r²SCAN single point with independent-particle optics (5 atoms, 9×9×9 k-mesh, 76 bands, k·p interpolation between the k-points): 61 s on 4 vCPUs (AMD EPYC)."]}}